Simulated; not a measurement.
{"formula": "AgAuGa2O4", "space_group": "P-6m2", "property": "relaxed structure and formation energy", "method": {"name": "r²SCAN", "program": "dft", "known_error": "On oxides and halides in our tests, it missed measured formation enthalpies by 0.07 eV per atom and volumes by 1% on average. Its competing phases and elements may have used any of our builds. Put on one zero, their energies agreed within 0.13 meV per atom in nine of ten, but about one magnetic run in fifty ended in another state."}, "notes": ["A learned potential took the relaxation's first steps, and DFT finished it. No distortion of lower symmetry was looked for, except any that an order of spins or orbitals brings, so the crystal may be unstable against one.", "The hull is built from a list of measured and predicted phases of these elements, in the same method. Most of those were relaxed by a learned potential and then loosely by DFT, which in a few left the potential's cell as it was.", "In our tests the cohesive energies of 22 transition metals missed by 0.4 eV per atom on average, and a compound carries its elements' errors in proportion.", "A label such as O1 counts that element's sites, in the structure's order.", "The formation energy is relative to fcc Ag, fcc Au, α-Ga and O₂ molecules.", "Our list of phases has no other structure of this formula, so none was compared.", "r²SCAN puts Cu's and Ag's filled d levels too high, so such a compound's gap is typically 0.8 to 1.5 eV too narrow, and can close."], "caution": "Some of these results are doubtful; see the notes after them.", "values": {"formation_energy_eV_per_atom": -1.377, "energy_above_hull_meV_per_atom": 4, "cohesive_energy_eV_per_atom": 4.29, "band_gap_eV": 0.08, "gap_is_direct": false, "least_direct_gap_eV": 1.83, "density_g_per_cm3": 8.79, "volume_Å3_per_atom": 12.0, "magnetic_order": "none", "formation_energy_with_spin_orbit_eV_per_atom": -1.375, "band_gap_with_spin_orbit_eV": 0.0, "states_at_fermi_level_with_spin_orbit_per_eV_per_atom": 0.016, "dimensions_of_bonding": 3, "is_polar": false, "nearest_neighbours_Å": {"Ga–O": 1.99, "Au–O": 2.09, "Ag–O": 2.1}, "neighbours": {"Ag": "2 O at 2.10 Å (180° apart) and 6 Ag at 2.99 Å", "Au": "2 O at 2.09 Å (180° apart) and 6 Au at 2.99 Å", "Ga": "6 O (3 at 1.99 and 3 at 2.00 Å) [GaO₆ octahedron, angles 83 to 97°]", "O1": "3 Ga at 2.00 Å and 1 Ag at 2.10 Å", "O2": "3 Ga at 1.99 Å and 1 Au at 2.09 Å"}, "shortest_distances_of_other_pairs_Å": {"Ga–Ga": 2.99, "Au–Ga": 3.54, "Ag–Ga": 3.55}, "lowest_mixture_of_other_formulas": [{"formula": "Ga2O3", "space_group": "C2/m", "share_of_atoms": 0.417, "formation_energy_eV_per_atom": -2.087, "structure_is_from": "the Materials Project"}, {"formula": "AgGaO2", "space_group": "P6_3/mmc", "share_of_atoms": 0.333, "formation_energy_eV_per_atom": -1.423, "structure_is_from": "the Materials Project"}, {"formula": "AgAuO2", "space_group": "P2_1/c", "share_of_atoms": 0.167, "formation_energy_eV_per_atom": -0.224, "structure_is_from": "the Materials Project"}, {"formula": "Au", "share_of_atoms": 0.083}], "energy_above_that_mixture_meV_per_atom": 4}, "structure": {"cell": {"a": 2.993, "c": 12.372}, "sites": [["Ag", "1a", 0, 0, 0], ["Au", "1d", "1/3", "2/3", 0.5], ["Ga", "2i", "2/3", "1/3", 0.2507], ["O", "2g", 0, 0, 0.1699], ["O", "2h", "1/3", "2/3", 0.3308]], "relaxed_in": "r²SCAN", "before_relaxation": {"source": "a calculated one from the Open Quantum Materials Database", "space_group": "P-6m2", "cell": {"a": 3.009, "c": 12.448}, "sites": [["Ag", "1a", 0, 0, 0], ["Au", "1d", "1/3", "2/3", 0.5], ["Ga", "2i", "2/3", "1/3", 0.2501], ["O", "2g", 0, 0, 0.1691], ["O", "2h", "1/3", "2/3", 0.3306]]}}, "notes_on_the_results": {"notes": ["The values with spin–orbit coupling rest on a further run, with no atom moved. All the others leave it out. The states at the Fermi level that it has with the coupling are averaged over about 0.1 eV, and the mesh of k-points doesn't resolve so few.", "With a gap as narrow as this crystal's, r²SCAN can put the wrong valley lowest, as it does in Ge.", "Through its 6 O, Ga shares edges with 6 Ga. That count leaves out Ag and Au.", "The relaxed crystal is itself among the listed phases, one from OQMD.", "No lower state came from starting with parallel or opposed spins.", "The band gap is indirect, from L to Γ. The least direct gap lies at Γ.", "With spin–orbit coupling it has no gap, as the valence and conduction bands touch."]}, "run_times": {"relaxation_and_ground_state": ["The learned potential PET-MAD, first guess at the structure, which DFT may not use (8 atoms): 9 s on 4 vCPUs (AMD EPYC).", "r²SCAN single point, 10 runs: from 8 s (8 atoms, 300 k-points, light settings) to 32 s (16 atoms, 150 k-points, spin-polarised, light settings) on 4 vCPUs (AMD EPYC), summing to 2.6 min.", "r²SCAN single point (32 atoms, 100 k-points, spin-polarised, light settings): 31 s on 16 vCPUs (AMD EPYC).", "r²SCAN relaxation (8 atoms, 441 k-points, 5 steps): 18 s on 4 vCPUs (AMD EPYC).", "r²SCAN single point with band energies, 2 runs (8 atoms, 676 k-points): 13 s (bands at 8 k-points) and 30 s (bands at 217 k-points) on 4 vCPUs (AMD EPYC).", "r²SCAN+SOC single point with band energies (8 atoms, 363 k-points, bands at 9 k-points): 28 s on 4 vCPUs (AMD EPYC).", "r²SCAN+SOC single point with density of states (8 atoms, 300 k-points, 2,400-point k-mesh for the density of states): 34 s on 16 vCPUs (AMD EPYC).", "Together these used 34 vCPU-minutes."]}}